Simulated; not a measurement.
{"formula": "TiCr2", "space_group": "P6_3/mmc", "property": "plasma frequency and Fermi velocity", "method": {"name": "r²SCAN", "program": "The DFT code and BoltzTraP2 26.3.1", "known_error": "In our tests on 28 metals, its plasma frequencies missed the measured ones by 13% in the median and were mostly too high, most of all in the magnets Fe and FeSn, at 1.7 and 2.6 times the measured."}, "notes": ["BoltzTraP2 interpolated the bands from 13872 irreducible k-points. The sums over the Fermi surface are at 300 K, without spin–orbit coupling. The plasma frequency is Drude's, unscreened. All electrons are taken to have one mean free path λ, which isn't calculated. Correlations that make electrons heavier are left out.", "The remaining notes are on the crystal's structure and ground state.", "A real form can lie above another if it is made at high pressure or temperature. DFT can also misrank two forms, as r²SCAN puts rutile above anatase, and hcp Co above bcc.", "r²SCAN puts the magnetic metals Cr, Fe and Co too low in energy beside many of their compounds, so one that has been made can seem unstable, most of all where that element is among its competing phases."], "caution": "Some of these results are doubtful; see the notes after them.", "values": {"plasma_frequency_eV": 3.32, "rms_fermi_velocity_1e5_m_per_s": 3.25, "resistivity_times_mean_free_path_1e-16_ohm_m2": 16.4, "lowest_plasma_frequency_eV": 2.86, "highest_plasma_frequency_eV": 3.53, "resistivity_times_mean_free_path_along_best_axis_1e-16_ohm_m2": 15.6, "resistivity_times_mean_free_path_along_worst_axis_1e-16_ohm_m2": 18.2}, "structure": {"cell": {"a": 4.836, "c": 15.685}, "sites": [["Ti", "4e", 0, 0, 0.0947], ["Ti", "4f", "1/3", "2/3", 0.1564], ["Cr", "4f", "1/3", "2/3", 0.6235], ["Cr", "6g", 0.5, 0, 0], ["Cr", "6h", 0.8365, 0.673, 0.25]], "relaxed_in": "r²SCAN", "starting_structure": "a measured one from the Crystallography Open Database"}, "ground_state": {"method": "r²SCAN", "program": "dft", "energy_above_hull_meV_per_atom": 91, "magnetic_order": "none"}, "notes_on_the_results": {"notes": ["The plasma frequency is 3.53 eV in the ab plane and 2.86 along c, with a root mean square of 3.32. On their own k-mesh, these sums have 0.53 states per eV and atom at the Fermi level.", "The resistivity times λ is 15.6 × 10⁻¹⁶ Ω m² in the ab plane and 18.2 along c, with a harmonic mean of 16.4.", "These figures aren't quite converged: between the two densest k-meshes that were used, the lowest, the middle and the highest plasma frequency differ by 0.16, 0.00 and 0.00 eV, and their root mean square by 1%.", "The remaining notes are on the crystal's structure and ground state.", "Its volume ends 6% smaller than in the measured structure from which it began, which is beyond the usual error.", "Another structure of this formula, one from the Materials Project in space group Fd-3m, lies 9 meV per atom below the crystal."]}, "run_times": {"this_property": ["r²SCAN single point with band energies, 52 runs (24 atoms, 192 k-points): from 16 s (bands at 28 k-points) to 2.1 min (bands at 604 k-points) on 16 vCPUs (AMD EPYC), summing to 58 min.", "BoltzTraP2, band interpolation and Boltzmann transport, 6 runs (24 atoms): from 4 s (19 bands, 160 irreducible k-points) to 60 s (19 bands, 2,439 irreducible k-points) on 4 vCPUs (AMD EPYC), summing to 96 s.", "BoltzTraP2, band interpolation and Boltzmann transport, 2 runs (24 atoms, 19 bands): 6.2 min (6,929 irreducible k-points) and 23 min (13,872 irreducible k-points) on 32 vCPUs (AMD EPYC).", "Together these used 31 vCPU-hours."]}}